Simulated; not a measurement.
{"formula": "ScSiSe3", "space_group": "R-3", "property": "dielectric response", "method": {"name": "r²SCAN perturbation theory for the field, and r²SCAN+rVV10 finite displacements for the vibrations, at 0 K", "program": "dft", "known_error": "In our tests against measurements, in r²SCAN, electronic permittivities over 5, in transition metals' compounds, were typically 16% too high (12 crystals), and static ones under 20 in those compounds were 13% off (10, mostly measured at room temperature)."}, "notes": ["In our tests on crystals that have gaps under 1.5 eV and no Pb or Bi, the electronic permittivity was up to 40% off.", "The indices and the reflectance, at normal incidence, hold well below the gap and above the vibrations, and the polarisability is by Clausius and Mossotti's relation. A single permittivity is a mean over directions, and the single index and the reflectance follow from the mean electronic permittivity. The principal indices are listed lowest first, and the birefringence is their spread.", "Tensors have x along a and y in the plane of a and b, and a Born tensor is that of the atom at its site's listed position, with a row for each direction of the field.", "The listed frequencies are harmonic, at Γ and transverse, with each degenerate set given once. Stability away from Γ wasn't calculated.", "The remaining notes are on the crystal's structure and ground state.", "The gap in r²SCAN+rVV10 is typically 20 to 30% too narrow, by our tests."], "values": {"static_permittivity": 11.7, "electronic_permittivity": 7.21, "ionic_permittivity": 4.44, "refractive_index": 2.69, "principal_refractive_indices": [2.289, 2.863, 2.863], "birefringence": 0.574, "reflectance_below_the_gap": 0.209, "electronic_polarisability_Å3_per_formula_unit": 19.6, "static_permittivity_tensor": [[14.6, 0, 0], [0, 14.6, 0], [0, 0, 5.71]], "electronic_permittivity_tensor": [[8.2, 0, 0], [0, 8.2, 0], [0, 0, 5.24]], "born_charges_e": [{"site": "Sc", "mean": 3.2, "tensor": [[3.95, -0.01, 0], [0.01, 3.95, 0], [0, 0, 1.7]]}, {"site": "Si", "mean": 2.2, "tensor": [[2.98, 0.01, 0], [-0.01, 2.98, 0], [0, 0, 0.63]]}, {"site": "Se", "mean": -1.8, "tensor": [[-2.2, 0.19, -0.3], [0.19, -2.42, 0.54], [-0.05, 0.13, -0.78]]}], "infrared_active_frequencies_cm-1": [109, 137, 143, 152, 199, 250, 304, 415], "permittivity_that_each_adds": [0.11, 0.0, 0.0, 0.04, 3.6, 0.03, 0.13, 0.53], "other_optical_frequencies_cm-1": [80, 110, 119, 150, 158, 193, 211, 236, 406, 571], "highest_polar_longitudinal_frequency_cm-1": 438}, "structure": {"cell": {"a": 6.492, "c": 19.975}, "sites": [["Sc", "6c", 0, 0, 0.1664], ["Si", "6c", 0, 0, 0.4437], ["Se", "18f", -0.0004, 0.34, 0.5857]], "relaxed_in": "r²SCAN+rVV10", "starting_structure": "a guess, made by putting other elements into another crystal's structure, and relaxing or resizing it with learned potentials"}, "ground_state": {"method": "r²SCAN+rVV10", "program": "dft", "energy_above_hull_meV_per_atom": 0, "magnetic_order": "none"}, "notes_on_the_results": {"notes": ["Of the 4.44 that the ions add to the mean permittivity, 3.60 comes from the vibration at 199 cm⁻¹ (kinetic energy 78% Sc and 22% Se) and 0.53 from that at 415 cm⁻¹ (82% Si and 18% Se). The lowest vibration that adds 0.1 or more is at 109 cm⁻¹ (90% Se), and adds 0.11. The polar vibrations' mean frequency, weighted by what each adds and taken over inverse squares, is 204 cm⁻¹.", "The lowest optical vibration's kinetic energy is 73% Se and 27% Sc, and the highest one's 99% Si.", "The structure's symmetry forbids piezoelectricity."]}, "run_times": {"this_property": ["r²SCAN+rVV10 finite-difference Γ-point phonons with their ground state (10 atoms, 81 k-points): 3.7 min on 16 vCPUs (Intel Xeon).", "r²SCAN DFPT permittivity and Born charges with their ground state (10 atoms, 81 k-points, 200-point k-mesh for the field's response in a reduced basis): 6.3 min on 16 vCPUs (Intel Xeon).", "Together these used 2.7 vCPU-hours."]}}